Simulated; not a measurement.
{"formula": "HfZrS", "space_group": "P3m1", "property": "band gap", "method": {"name": "HSE06, without phonons or spin–orbit coupling", "program": "dft", "known_error": "In our tests HSE06 closed several narrow gaps, of up to 0.3 eV, and an optical one of 0.75 eV. A zero can also be false where the real crystal has a lower symmetry."}, "notes": ["The calculation keeps the crystal's symmetry, so it could miss a gap that needs orbitals or charges to order, or atoms to pair."], "values": {"band_gap_eV": 0.0}, "structure": {"cell": {"a": 3.475, "c": 5.682}, "sites": [["Hf", "1a", 0, 0, 0], ["Zr", "1b", "1/3", "2/3", 0.4222], ["S", "1c", "2/3", "1/3", 0.7144]], "relaxed_in": "r²SCAN", "starting_structure": "a calculated one from the Alexandria database"}, "ground_state": {"method": "r²SCAN", "program": "dft", "energy_above_hull_meV_per_atom": 47, "band_gap_eV": 0.0, "band_gap_with_spin_orbit_eV": 0.0, "magnetic_order": "none"}, "run_times": {"this_property": ["HSE06 single point with band energies (3 atoms, 288 k-points, bands at 5 k-points): 20 s on 16 vCPUs (AMD EPYC)."]}}